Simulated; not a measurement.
{"formula": "Ni5Pt7", "space_group": "Pmmm", "property": "relaxed structure and formation energy", "method": {"name": "r²SCAN", "program": "dft", "known_error": "On magnetic metals in our tests, it missed measured formation enthalpies by 0.08 eV per atom and volumes by 2% on average. Its competing phases and elements may have used any of our builds. Put on one zero, their energies agreed within 0.13 meV per atom in nine of ten, but about one magnetic run in fifty ended in another state."}, "notes": ["A learned potential took the relaxation's first steps, and DFT finished it. No distortion of lower symmetry was looked for, except any that an order of spins or orbitals brings, so the crystal may be unstable against one.", "The values with spin–orbit coupling rest on a further run, with no atom moved and the spins started along c. All the others leave it out.", "The hull is built from a list of measured and predicted phases of these elements, in the same method. Most of those were relaxed by a learned potential and then loosely by DFT, which in a few left the potential's cell as it was.", "In our tests the cohesive energies of 22 transition metals missed by 0.4 eV per atom on average, and a compound carries its elements' errors in proportion.", "The states at the Fermi level are averaged over about 0.1 eV.", "A label such as Ni1 counts that element's sites, in the structure's order.", "The formation energy is relative to ferromagnetic fcc Ni and fcc Pt.", "r²SCAN can give a metal moments that are too large, or that the real one lacks, and can choose the wrong order."], "values": {"formation_energy_eV_per_atom": -0.05, "energy_above_hull_meV_per_atom": 78, "cohesive_energy_eV_per_atom": 5.3, "band_gap_eV": 0.0, "states_at_fermi_level_per_eV_per_atom": 1.0, "unenhanced_sommerfeld_coefficient_mJ_per_K2_per_mol_of_atoms": 2.36, "density_g_per_cm3": 16.76, "volume_Å3_per_atom": 13.7, "magnetic_order": "ferromagnetic", "kind_of_order_is_decided_in_this_method": true, "net_moment_μB_per_formula_unit": 6.35, "formation_energy_with_spin_orbit_eV_per_atom": -0.042, "band_gap_with_spin_orbit_eV": 0.0, "states_at_fermi_level_with_spin_orbit_per_eV_per_atom": 1.01, "dimensions_of_bonding": 3, "is_polar": false, "nearest_neighbours_Å": {"Ni–Ni": 2.38, "Ni–Pt": 2.59, "Pt–Pt": 2.63}, "neighbours": {"Ni1": "10 Pt (2 at 2.68 and 8 at 2.75 Å) and 2 Ni at 2.71 Å [cuboctahedron]", "Ni2": "6 Ni (4 at 2.57 and 2 at 2.71 Å) and 6 Pt (2 at 2.59 and 4 at 2.73 Å) [cuboctahedron]", "Ni3": "7 Ni (1 at 2.38, 4 at 2.57 and 2 at 2.71 Å) and 5 Pt (4 at 2.69 and 1 at 2.81 Å) [cuboctahedron]", "Pt1": "10 Pt (8 at 2.69 and 2 at 2.71 Å) and 2 Ni at 2.81 Å [cuboctahedron]", "Pt2": "7 Pt (1 at 2.63, 4 at 2.69 and 2 at 2.71 Å) and 5 Ni (1 at 2.68 and 4 at 2.73 Å) [cuboctahedron]", "Pt3": "5 Ni (1 at 2.59, 2 at 2.69 and 2 at 2.75 Å) and 7 Pt (4 at 2.69, 2 at 2.71 and 1 at 2.82 Å) [cuboctahedron]"}, "lowest_mixture_of_other_formulas": [{"formula": "NiPt2", "space_group": "I4/mmm", "share_of_atoms": 0.5, "formation_energy_eV_per_atom": -0.125, "structure_is_from": "Alexandria"}, {"formula": "NiPt", "space_group": "P4/mmm", "share_of_atoms": 0.5, "formation_energy_eV_per_atom": -0.132, "structure_is_from": "the Materials Project"}], "energy_above_that_mixture_meV_per_atom": 78}, "structure": {"cell": {"a": 2.713, "b": 7.573, "c": 8}, "sites": [["Ni", "1a", 0, 0, 0], ["Ni", "2p", 0.5, 0.2592, 0.5], ["Ni", "2r", 0, 0.5, 0.3511], ["Pt", "1e", 0, 0.5, 0], ["Pt", "2q", 0, 0, 0.3355], ["Pt", "4v", 0.5, 0.2555, 0.1761]], "relaxed_in": "r²SCAN", "before_relaxation": {"source": "a calculated one from the Alexandria database", "space_group": "Pmmm", "cell": {"a": 2.726, "b": 7.622, "c": 8.087}, "sites": [["Ni", "1a", 0, 0, 0], ["Ni", "2p", 0.5, 0.2624, 0.5], ["Ni", "2r", 0, 0.5, 0.3481], ["Pt", "1e", 0, 0.5, 0], ["Pt", "2q", 0, 0, 0.3376], ["Pt", "4v", 0.5, 0.2541, 0.1755]]}}, "notes_on_the_results": {"notes": ["Another structure of this formula, one from Alexandria in space group C2/m, lies 32 meV per atom below the crystal. That structure has a formation energy of −0.083 eV per atom and 13.6 Å³ per atom, and is listed with 12 atoms in its primitive cell. On its own mesh of k-points, that structure's gap is zero in r²SCAN."]}, "run_times": {"relaxation_and_ground_state": ["The learned potential PET-OMat, first guess at the structure, which DFT may not use (12 atoms): 9 s on 4 vCPUs (AMD EPYC).", "r²SCAN single point, 11 runs (12 atoms): from 23 s (216 k-points, light settings) to 79 s (256 k-points, spin-polarised, light settings) on 4 vCPUs (Intel Xeon), summing to 9.7 min.", "r²SCAN single point, 28 runs (spin-polarised): from 26 s (24 atoms, 120 k-points, light settings) to 2.4 min (24 atoms, 270 k-points) on 16 vCPUs, summing to 32 min.", "r²SCAN relaxation, 4 runs (spin-polarised): from 44 s (12 atoms, 240 k-points, 5 steps) to 3.1 min (24 atoms, 270 k-points, 4 steps) on 16 vCPUs, summing to 7.7 min.", "r²SCAN single point with band energies (12 atoms, 550 k-points, bands at 245 k-points, spin-polarised): 55 s on 16 vCPUs (Intel Xeon).", "r²SCAN single point with density of states (12 atoms, 132 k-points, 1,056-point k-mesh for the density of states, spin-polarised): 56 s on 16 vCPUs (Intel Xeon).", "r²SCAN+SOC single point with density of states (12 atoms, 132 k-points, 1,056-point k-mesh for the density of states): 73 s on 16 vCPUs (AMD EPYC).", "Together these used 12 vCPU-hours."]}}